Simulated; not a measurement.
{"formula": "La4BiSb2Te", "space_group": "P2/m", "property": "Mössbauer parameters", "of": {"nucleus": "121Sb"}, "method": {"name": "r²SCAN+rVV10", "program": "dft", "known_error": "In our tests its isomer shifts missed 16 measured ones by 0.5 mm/s on average, and its quadrupole couplings missed 83 measured ones of various elements, three of them Sb's, by 10% in the median."}, "notes": ["The parameters are for atoms at rest. Velocities are for the γ ray of 37.13 keV. The coupling is eQVzz, for the ground level's tabulated quadrupole moment Q of −543 mb (Stone, IAEA, INDC(NDS)-0833, 2021). A site's number counts its element's sites in the structure's order.", "The isomer shift is against InSb, from the density at the nucleus by a straight line that is fitted to the measured shifts of 16 sites. In our tests that line put InSb itself at +0.47 mm/s, and not at zero. How well it ranks similar crystals hasn't been tested.", "Spin–orbit coupling is left out, which can move the gradients at and beside Bi, Sb and Te. In our tests it moved some heavy elements' by next to nothing, and Bi's in Bi₂Se₃ by over half."], "structure": {"cell": {"a": 7.997, "b": 4.622, "c": 8.01, "beta": 109.44}, "sites": [["La", "2m", 0.2459, 0, 0.7426], ["La", "2n", 0.2506, 0.5, 0.2557], ["Bi", "1a", 0, 0, 0], ["Sb", "1f", 0, 0.5, 0.5], ["Sb", "1g", 0.5, 0, 0.5], ["Te", "1e", 0.5, 0.5, 0]], "relaxed_in": "r²SCAN+rVV10", "starting_structure": "a calculated one from the Alexandria database"}, "values": {"sites": {"Sb1": {"isomer_shift_mm_per_s": 1.18, "quadrupole_coupling_mm_per_s": -0.46, "Vzz_1e21_V_per_m2": 1.06, "asymmetry": 0.23, "Vzz_axis": "at 46° to its shortest bond (to La)"}, "Sb2": {"isomer_shift_mm_per_s": 1.12, "quadrupole_coupling_mm_per_s": -0.58, "Vzz_1e21_V_per_m2": 1.33, "asymmetry": 0.65, "Vzz_axis": "at 31° to its shortest bond (to La)"}}, "mean_isomer_shift_mm_per_s": 1.15}, "ground_state": {"method": "r²SCAN+rVV10", "program": "dft", "energy_above_hull_meV_per_atom": 0, "magnetic_order": "none"}, "notes_on_the_results": {"notes": ["By Löwdin's projections, Sb1's valence shell holds 1.53 s and 3.90 p electrons, of which the p orbital along the axis of Vzz holds 1.30 electrons, and the two across it 1.30 each on average; Sb2's valence shell holds 1.54 s and 3.92 p electrons, of which the p orbital along the axis of Vzz holds 1.31 electrons, and the two across it 1.30 each on average. These counts move charge from anions to cations, so they compare only between sites with like neighbours, and to about 0.03 electron. In our tests an imbalance of under 0.2 electron followed the gradient poorly. In a few test crystals an s electron was worth about −19 mm/s of shift, and a p electron +1."]}, "run_times": {"this_property": ["r²SCAN+rVV10 single point with electric field gradients, 2 runs (8 atoms): 36 s (1,458 k-points) and 37 s (686 k-points) on 16 vCPUs (AMD EPYC).", "r²SCAN+rVV10 single point (8 atoms, 336 k-points): 23 s on 16 vCPUs (AMD EPYC).", "Together these used 26 vCPU-minutes."]}}